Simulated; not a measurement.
{"formula": "Ba2Pt3AuZn4", "space_group": "P-4m2", "property": "relaxed structure and formation energy", "method": {"name": "r²SCAN", "program": "our DFT code", "known_error": "On alloys and other crystals with few anions or none in our tests, it missed measured formation enthalpies by 0.05 eV per atom and volumes by 1.5% on average. Its competing phases and elements may have used any of our builds. Put on one zero, their energies agreed within 0.13 meV per atom in nine of ten, but about one magnetic run in fifty ended in another state."}, "notes": ["A learned potential took the relaxation's first steps, and DFT finished it. No distortion of lower symmetry was looked for, except any that an order of spins or orbitals brings, so the crystal may be unstable against one.", "The values with spin–orbit coupling rest on a further run, with no atom moved. All the others leave it out. In our tests on six compounds, our DFT code and VASP differed by 0.01 eV per atom on average in the coupling's effect on the formation energy.", "The hull is built from a list of measured and predicted phases of these elements, in the same method. Most of those were relaxed by a learned potential and then loosely by DFT, which in a few left the potential's cell as it was.", "In our tests the cohesive energies of 22 transition metals missed by 0.4 eV per atom on average, and a compound carries its elements' errors in proportion.", "The states at the Fermi level are averaged over about 0.1 eV.", "A label such as Pt1 counts that element's sites, in the structure's order.", "The formation energy is relative to bcc Ba, fcc Pt, fcc Au and hcp Zn.", "Our list of phases has no other structure of this formula, so none was compared."], "values": {"formation_energy_eV_per_atom": -0.664, "energy_above_hull_meV_per_atom": 40, "cohesive_energy_eV_per_atom": 3.71, "band_gap_eV": 0.0, "states_at_fermi_level_per_eV_per_atom": 0.32, "unenhanced_sommerfeld_coefficient_mJ_per_K2_per_mol_of_atoms": 0.74, "density_g_per_cm3": 10.33, "volume_Å3_per_atom": 21.19, "magnetic_order": "none", "formation_energy_with_spin_orbit_eV_per_atom": -0.634, "band_gap_with_spin_orbit_eV": 0.0, "states_at_fermi_level_with_spin_orbit_per_eV_per_atom": 0.31, "dimensions_of_bonding": 3, "is_polar": false, "nearest_neighbours_Å": {"Pt–Zn": 2.58, "Au–Zn": 2.61, "Ba–Pt": 3.4}, "neighbours": {"Ba": "6 Pt (2 at 3.40 and 4 at 3.49 Å), 2 Au at 3.40 Å and 8 Zn (4 at 3.43 and 4 at 3.46 Å)", "Pt1": "4 Zn at 2.61 Å, 4 Au at 3.22 Å and 4 Ba at 3.40 Å", "Pt2": "5 Zn (1 at 2.58 and 4 at 2.60 Å) and 4 Ba at 3.49 Å", "Au": "4 Zn at 2.61 Å, 4 Pt at 3.22 Å and 4 Ba at 3.40 Å", "Zn1 and Zn2": "4 Pt at 2.60 Å, 4 Zn at 3.22 Å and 4 Ba at 3.43 Å", "Zn3": "3 Pt (1 at 2.58 and 2 at 2.61 Å), 2 Au at 2.61 Å and 4 Ba at 3.46 Å"}, "lowest_mixture_of_other_formulas": [{"formula": "BaPt2Zn3", "space_group": "Cmcm", "share_of_atoms": 0.7, "formation_energy_eV_per_atom": -0.664, "structure_is_from": "Alexandria"}, {"formula": "BaAu2", "space_group": "P6/mmm", "share_of_atoms": 0.15, "formation_energy_eV_per_atom": -0.816, "structure_is_from": "the Materials Project"}, {"formula": "BaPt3Zn2", "space_group": "P6/mmm", "share_of_atoms": 0.1, "formation_energy_eV_per_atom": -0.799, "structure_is_from": "Alexandria"}, {"formula": "BaPtZn", "space_group": "P6_3/mmc", "share_of_atoms": 0.05, "formation_energy_eV_per_atom": -0.738, "structure_is_from": "OQMD"}], "energy_above_that_mixture_meV_per_atom": 40}, "structure": {"cell": {"a": 4.559, "c": 10.194}, "sites": [["Ba", "2g", 0, 0.5, 0.248], ["Pt", "1a", 0, 0, 0], ["Pt", "2g", 0, 0.5, 0.6221], ["Au", "1b", 0.5, 0.5, 0], ["Zn", "1c", 0.5, 0.5, 0.5], ["Zn", "1d", 0, 0, 0.5], ["Zn", "2g", 0, 0.5, 0.8751]], "relaxed_in": "r²SCAN", "before_relaxation": {"source": "a calculated one from the Alexandria database", "space_group": "P-4m2", "cell": {"a": 4.622, "c": 10.261}, "sites": [["Ba", "2g", 0, 0.5, 0.248], ["Pt", "1a", 0, 0, 0], ["Pt", "2g", 0, 0.5, 0.622], ["Au", "1b", 0.5, 0.5, 0], ["Zn", "1c", 0.5, 0.5, 0.5], ["Zn", "1d", 0, 0, 0.5], ["Zn", "2g", 0, 0.5, 0.8757]]}}, "notes_on_the_results": {"notes": ["No lower state came from starting with parallel spins."]}, "run_times": {"relaxation_and_ground_state": ["The learned potential PET-MAD, first guess at the structure, which DFT may not use (10 atoms): 13 s on 4 vCPUs (AMD EPYC).", "Our DFT code, r²SCAN single point, 5 runs (10 atoms): from 12 s (144 k-points, light settings) to 28 s (432 k-points) on 4 vCPUs (AMD EPYC), summing to 95 s.", "Our DFT code, r²SCAN relaxation, 2 runs (10 atoms): 12 s (192 k-points, 5 steps) and 16 s (432 k-points, 4 steps) on 16 vCPUs (AMD EPYC).", "Our DFT code, r²SCAN single point with band energies (10 atoms, 216 k-points, bands at 121 k-points): 17 s on 16 vCPUs (AMD EPYC).", "Our DFT code, r²SCAN single point with density of states (10 atoms, 147 k-points, 1,176-point k-mesh for the density of states): 14 s on 16 vCPUs (AMD EPYC).", "Our DFT code, r²SCAN+SOC single point with density of states (10 atoms, 147 k-points, 1,176-point k-mesh for the density of states): 44 s on 16 vCPUs (AMD EPYC).", "Together these used 35 vCPU-minutes."]}}